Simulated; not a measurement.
{"molecule": "IrO2F2", "what": "The cross section and rate for the ionisation of difluorodioxoiridium by electrons, with its polarisability, in the gas", "formula": "F2IrO2", "about": "Each species is calculated as one molecule in vacuum, in its lowest form found. Molecules are chosen to fill series, and some have never been made.", "series": ["The ions of MO2F2, in the gas", "The ions of IrO2X2, in the gas", "The ions of IrOₙF2, in the gas", "The ions of IrO2Fₙ, in the gas"], "method": {"structure": "The lowest form found of the neutral, a doublet, from starts that the learned potential OrbMol-v2 proposed. It was relaxed in ωB97X-D3(BJ), in PySCF.", "cross_section": "The binary-encounter-Bethe (BEB) model of Kim and Rudd (Phys. Rev. A 50, 3954), a formula with no fitted constant, on the binding and kinetic energies of Hartree–Fock orbitals from PySCF 2.15.1. Those are in def2-TZVP. The level with the largest share (90%) of the orbital that ωB97X-D3(BJ)'s ion lacks is moved to ωB97M-V's vertical ionisation energy, as is any that lies above that, and the others keep Hartree–Fock's energies, which are often too deep. The rates depend strongly on those levels, so they're rougher than the peak. It's the total over all the ions that a collision gives, but leaves out excitation followed by autoionisation. Orbitals of like energies are listed together. Atoms beyond Ne have that basis uncontracted, and SBKJC core potentials, after Huo and Kim (Chem. Phys. Lett. 319, 576). Ionisation from those cores is left out.", "on_G₀W₀'s_levels": "The same sum, on ωB97X-D3(BJ)'s orbitals in that basis, with their binding energies from PySCF's G₀W₀ (density-fitted, by analytic continuation), and with no level moved. Each estimates a band of the photoelectron spectrum, without spin–orbit coupling, though beyond about 20 eV a real band often breaks up into satellites. Levels that DFT puts deeper than 40 eV only keep DFT's energies, and are marked so. A level's make-up is Löwdin's, in the free atoms' orbitals. Each spin has levels of its own, which only roughly stand for the ion's multiplets.", "dipole_and_polarisability": "ωB97M-V without its VV10 term, in PySCF, with all electrons in x2c-TZVPPall and diffuse functions. The polarisability is the electronic part alone, from the dipole in small static fields."}, "checks_against_measurements": ["On 1 measured peak cross section of a transition metal's compound, BEB on Hartree–Fock's levels is off by 0.30 Å² (2.0%), but that is too few to judge. BEB on G₀W₀'s levels is off by 9.7%.", "The rates, and the cross sections away from the peak, aren't checked.", "On 23 measured first photoelectron bands of transition metals' compounds (mostly closed shells), G₀W₀ is off by a mean of 0.25 eV (2.6%) and at most 0.7 eV, which passes the limit of 5% that was set beforehand. Their deeper levels aren't checked.", "On 16 measured polarisabilities (of hydrides, halides, three metallocenes and OsO4), ωB97M-V is off by a mean of 0.31 Å³ (3.6%), which passes the limit of 6% that was set beforehand, as do its trends. It had no case like this one, so this counts as unchecked."], "doubts": ["Some of these results are doubtful; see the notes after them."], "vertical_ionisation_energy_eV": {"ωB97M-V": 11.2, "PBE0-D3(BJ)": 11.07, "r²SCAN-D4": 10.68, "B2GP-PLYP-D3(BJ)": 10.09, "CCSD(T)": 10.58}, "Hartree–Fock_orbitals_[binding_eV,kinetic_eV,electrons]": [[13.0, 61.3, 1], [13.4, 71.9, 1], [13.7, 78.8, 1], [14.0, 83.7, 1, "moved to the ionisation energy"], [15.0, 62.8, 1], [15.8, 75.1, 1], [17.0, 89.0, 2], [17.2, 70.4, 2], [17.6, 77.9, 4], [18.1, 74.7, 2], [18.7, 68.2, 2], [20.0, 68.6, 4], [20.7, 66.1, 3], [21.5, 61.0, 1], [22.2, 61.2, 1], [35.7, 79.0, 2], [39.4, 85.1, 2], [42.3, 105.6, 3], [42.8, 104.6, 1], [73.0, 60.5, 5], [73.7, 60.0, 1], [120.8, 46.1, 2], [563.6, 794.7, 4], [715.4, 1013.5, 4]], "BEB_cross_section_Å²": {"12 eV": 0.0204, "15 eV": 0.206, "20 eV": 1.04, "30 eV": 3.57, "50 eV": 6.37, "70 eV": 7.55, "100 eV": 8.12, "200 eV": 7.47, "500 eV": 4.94, "1000 eV": 3.15}, "its_peak": {"eV": 112, "Å²": 8.15}, "BEB_rate_coefficient_for_Maxwellian_electrons_m³_per_s": {"kT = 2 eV": {"value": 3.4e-17, "with_the_methods'_highest_and_lowest_ionisation_energies": [3.4e-17, 4.8e-17]}, "kT = 3 eV": {"value": 4.3e-16, "with_the_methods'_highest_and_lowest_ionisation_energies": [4.3e-16, 5.2e-16]}, "kT = 5 eV": {"value": 4.4e-15, "with_the_methods'_highest_and_lowest_ionisation_energies": [4.4e-15, 4.7e-15]}, "kT = 10 eV": {"value": 3.4e-14, "with_the_methods'_highest_and_lowest_ionisation_energies": [3.4e-14, 3.5e-14]}}, "on_G₀W₀'s_levels": {"G₀W₀_levels_[binding_eV,kinetic_eV,electrons,make-up]": [[10.9, 82.0, 1, "50% O 2p, 40% Ir 5d"], [11.5, 75.5, 2, "45% Ir 5d, 26% O 2p"], [13.5, 67.0, 2, "78% O 2p"], [13.7, 67.6, 1, "96% O 2p"], [14.6, 86.1, 2, "82% F 2p"], [15.1, 72.0, 3, "56% O 2p, 38% F 2p"], [15.1, 83.9, 3, "82% F 2p"], [15.4, 80.9, 1, "76% F 2p, 21% O 2p"], [16.4, 73.3, 2, "64% F 2p, 21% O 2p"], [16.8, 59.9, 1, "50% Ir 5d, 25% O 2p"], [17.3, 67.0, 2, "38% Ir 5d, 32% F 2p"], [17.8, 58.8, 1, "58% Ir 5d, 31% O 2p"], [17.8, 72.8, 2, "50% F 2p, 36% Ir 5d"], [17.9, 65.8, 2, "37% Ir 5d, 36% O 2p"], [18.4, 63.6, 2, "45% Ir 5d, 26% F 2p"], [30.7, 81.6, 2, "81% O 2s"], [31.6, 83.0, 2, "82% O 2s"], [36.6, 106.5, 4, "92% F 2s"], [65.3, 61.0, 3, "98% Ir 5p", "DFT's"], [66.2, 60.6, 3, "97% Ir 5p", "DFT's"], [109.0, 47.0, 2, "98% Ir 5s", "DFT's"], [526.2, 793.9, 4, "100% O 1s", "DFT's"], [674.5, 1012.9, 4, "100% F 1s", "DFT's"]], "BEB_cross_section_Å²": {"12 eV": 0.0578, "15 eV": 0.411, "20 eV": 2.04, "30 eV": 5.13, "50 eV": 8.32, "70 eV": 9.54, "100 eV": 10.0, "200 eV": 8.99, "500 eV": 5.83, "1000 eV": 3.69}, "its_peak": {"eV": 104, "Å²": 10.0}, "BEB_rate_coefficient_for_Maxwellian_electrons_m³_per_s": {"kT = 2 eV": 7.1e-17, "kT = 3 eV": 8.2e-16, "kT = 5 eV": 7.3e-15, "kT = 10 eV": 5e-14}, "agreement": "Its first level, at 10.86 eV, is 3% below ωB97M-V's vertical ionisation energy without its spin–orbit shift. Its peak is 23% above that on Hartree–Fock's levels, and its rate at kT = 3 eV is 90% above theirs."}, "in_ωB97M-V": {"dipole_moment_D": 1.15, "mean_polarisability_Å³": 6.76}, "atoms_in_ωB97X-D3(BJ)_Å": "Ir 0.000 0.000 0.000; O -0.061 1.364 -1.006; O -0.874 0.177 1.431; F 1.719 -0.724 0.156; F -0.234 -1.605 -0.935", "notes_on_the_results": {"doubts": ["ωB97M-V is 0.62 eV from CCSD(T) for the vertical ionisation energy, so the main value is unsure.", "CCSD(T) is unsure, since its triples move it by 0.67 eV for the vertical ionisation energy.", "In the reference determinant of B2GP-PLYP-D3(BJ), IrO2F2 is a mixture of spins (⟨S²⟩ is 0.92, against 0.75 for a pure doublet), which makes B2GP-PLYP-D3(BJ) less sure."]}, "run_times": ["ωB97X-D3(BJ) relaxations of a neutral species, with its vibrations, and its single points in four functionals and with spin–orbit coupling, and its ions at that structure, its Hartree–Fock orbitals and its dipole in small fields, in PySCF (5 atoms): 1,101 s on 4 vCPUs (AMD EPYC).", "ωB97X-D3(BJ) single points of a neutral and its cation, with the neutral's Hartree–Fock orbitals and G0W0 levels, in PySCF (5 atoms): 31 s on 4 vCPUs (AMD EPYC)."]}